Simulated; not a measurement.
{"formula": "Rb2KYCl6", "space_group": "P2_1/c", "property": "refractive index and optical absorption", "method": {"name": "r²SCAN+rVV10 by independent particles, moved to HSE06's gap, without excitons, local fields, phonons or spin–orbit coupling", "program": "dft", "known_error": "In our tests on 54 crystals with direct gaps over 1.2 eV, it missed the refractive index measured below the gap by 3% on average, while Abbe numbers were about a quarter too high, and absorption near the edge was often only half the measured."}, "notes": ["The onsets rest on HSE06's gap, which is too narrow in such halides, and leave out excitons, which lower a real edge and so take back part of that error. In our tests on five, that gap lay from 1.5 eV under the measured edge of absorption to 0.3 above it.", "Coordinates of k are in the reciprocal axes of the conventional cell.", "The remaining notes are on the crystal's structure and ground state.", "The gap of a halide in r²SCAN+rVV10 is typically 25 to 35% too narrow, by our tests."], "structure": {"cell": {"a": 7.408, "b": 7.966, "c": 12.972, "beta": 123.9}, "sites": [["Rb", "4e", 0.222, 0.0757, 0.7496], ["K", "2a", 0, 0, 0], ["Y", "2d", 0.5, 0, 0.5], ["Cl", "4e", 0.1603, 0.1767, 0.4523], ["Cl", "4e", 0.2735, 0.7189, 0.4439], ["Cl", "4e", 0.3719, 0.0336, 0.2671]], "relaxed_in": "r²SCAN+rVV10", "starting_structure": "a calculated one from the Alexandria database"}, "values": {"refractive_index_at_long_wavelengths": 1.61, "electronic_permittivity": 2.59, "refractive_index_at_589_nm": 1.63, "birefringence_at_long_wavelengths": 0.004, "birefringence_at_589_nm": 0.004, "abbe_number": 46, "onset_of_direct_absorption_at_1_per_μm_eV": 6.94, "onset_above_band_gap_eV": 0.08, "onset_of_direct_absorption_at_10_per_μm_eV": 7.05, "direct_absorption_at_589_nm_per_μm": 0, "efficiency_of_an_ideal_solar_cell_0.5_μm_thick_by_direct_absorption_percent": 0.0}, "ground_state": {"method": "r²SCAN+rVV10", "program": "dft", "energy_above_hull_meV_per_atom": 9, "magnetic_order": "none"}, "notes_on_the_results": {"notes": ["Every transition is moved up by 0.95 eV, which makes the least direct gap 6.93 eV, as in HSE06. The band gap in HSE06 is 6.87 eV, and without phonons nothing is absorbed between the two.", "The transition across r²SCAN+rVV10's least direct gap, at the zone-boundary point k = (0.5, 0, 0), is forbidden or nearly so: its Kane energy 2|p|²/m is under 0.01 eV. The first transition at that point whose mean Kane energy is 1 eV or more lies 0.26 eV higher.", "The polarisations' onsets lie close together: their spread, from where one reaches 1 per μm to where all do, is 0.03 eV.", "Up to 14 eV, the mean ε₂, smoothed by 0.1 eV, has peaks of 4.7 at 7.4 eV and 4.9 at 9.9 eV."]}, "run_times": {"this_property": ["HSE06 single point with band energies (20 atoms, 8 k-points, bands at 5 k-points): 17 s on 16 vCPUs (AMD EPYC).", "r²SCAN+rVV10 single point with independent-particle optics (20 atoms, 36 k-points, 210 bands, k·p interpolation between the k-points): 47 s on 16 vCPUs (Intel Xeon).", "r²SCAN+rVV10 single point with independent-particle optics (20 atoms, 36 k-points, 1 k-point for the optics, 78 empty bands): 23 s on 16 vCPUs (Intel Xeon).", "Together these used 23 vCPU-minutes."]}}